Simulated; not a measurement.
{"formula": "Hf3SnO8", "space_group": "P2", "property": "point defect", "of": {"defect": "Nb on Hf's site", "site": ["Hf", "1a", 0, 0, 0]}, "method": {"name": "DD-RSH-CAM supercell at one k-point, with the atoms held where r²SCAN left them after a search in PBEsol, and corrected for its size", "program": "VASP 6.6.1, with our DFT code for the band gap and the permittivities, and pydefect 0.10.1 for the correction", "known_error": "Seventeen donors' levels were 0.19 eV from measured ones on average, but the six deeper than 0.1 eV were 0.4 off and the worst 1.7."}, "notes": ["Where Nb has a partly filled d or f shell, its levels are less sure, since its structures and spins come from semilocal functionals, and a hybrid too can misplace such a shell.", "Each charge's spin was chosen at a k-point that splits degenerate levels, and in PBEsol unless another came close there, so a higher one may be the true one. Only the nearest neighbours are listed, so longer bonds may be left out.", "The remaining notes are on the crystal's structure and ground state.", "The gap in r²SCAN is typically 20 to 30% too narrow, by our tests."], "caution": "Some of these results are doubtful; see the notes after them.", "structure": {"cell": {"a": 4.882, "b": 5.728, "c": 5.217, "beta": 90.51}, "sites": [["Hf", "1a", 0, 0, 0], ["Hf", "1b", 0, 0.6424, 0.5], ["Hf", "1c", 0.5, 0.4998, 0], ["Sn", "1d", 0.5, 0.1474, 0.5], ["O", "2e", 0.2208, 0.7115, 0.83], ["O", "2e", 0.231, 0.9239, 0.329], ["O", "2e", 0.2729, 0.4225, 0.3251], ["O", "2e", 0.2752, 0.2105, 0.8249]], "relaxed_in": "r²SCAN", "starting_structure": "a calculated one from the Materials Project"}, "values": {"host_band_gap_eV": 6.81, "stable_charges": null, "transition_levels": [{"charges": "+1/0", "above_valence_band_eV": 4.56, "below_conduction_band_eV": 2.25}, {"charges": "0/-1", "above_valence_band_eV": 5.46, "below_conduction_band_eV": 1.34}, {"charges": "-1/-2", "above_valence_band_eV": null, "below_conduction_band_eV": null}, {"charges": "-2/-3", "above_valence_band_eV": null, "below_conduction_band_eV": null}]}, "ground_state": {"method": "r²SCAN", "program": "our DFT code", "energy_above_hull_meV_per_atom": 34, "magnetic_order": "none"}, "notes_on_the_results": {"notes": ["Charges from +1 to −3 were calculated, in a supercell of 96 atoms whose images lie 11.3 Å apart. There, at one mean-value k-point, away from Γ, VASP relaxed 22 defect structures with PBEsol, and then, with r²SCAN, the best at each charge that the defect held. A relaxation stops, often at its first step in the second functional, once it is predicted to gain under 4 meV more in the first or 8 meV in the second, and that gain is counted. One that runs out of steps may have up to 50 meV left. The size correction (after Kumagai and Oba) uses a static permittivity of 17 to 21 by axis. Of three sites it is on the one that is lowest at a charge of +1, by 0.01 and 0.04 eV in PBEsol. Its other charges were started only there, and on another site its levels may differ.", "VASP then ran DD-RSH-CAM on five of the defect's structures and on the perfect cell, with the atoms held. Those are the states that were stable in r²SCAN or might become so, with any other spin that lay lowest in PBEsol but that neither of the two could hold, and the hybrid hasn't tested any other charge. The valence-band top is the perfect cell's highest level, moved by r²SCAN's step from its k-point to the true top, and the gap of 6.8 eV is DD-RSH-CAM's by our DFT code. These values leave out spin–orbit coupling, which hardly changes the ground state's gap. DD-RSH-CAM's share of exact exchange falls from 100% at short range to 23% at long range, which is the inverse of the crystal's electronic permittivity, and is half way between at 0.3 Å. Where a band edge is made of d levels whose shell isn't full, DD-RSH-CAM's gap can be far too wide: by 1 to 3 eV in the monoxides from MnO to NiO (Liu et al., 2020, J. Phys.: Condens. Matter 32, 015502). In our tests it is 0.7 eV too wide in TiO₂, whose shell is empty, and in LiCoO₂, whose cobalt has no moment, it is 6.5 eV where HSE06 gives 4.2.", "The study in r²SCAN has these doubts. At a charge of −2, but for the move of the conduction-band bottom to HSE06's, electrons are bound hardly more deeply than in the perfect crystal, if at all, and may lie on the host. So that charge isn't counted. Whether a charge more negative than 0 is stable isn't known, since that turns on an energy that this method can't give. The hybrid ran only on its structures, so a level beside a charge of −2 isn't settled here either.", "As the Fermi level rises through the gap, the defect's charge seems to go from +1 to 0, then −1, then −2, then −3. (+1/0) lies 4.56 eV above the valence-band top and 2.25 eV below the conduction-band bottom. (0/−1) lies 5.46 eV above the valence-band top and 1.34 eV below the conduction-band bottom. (−1/−2) isn't settled, and came out 5.78 eV above the valence-band top and 1.03 eV below the conduction-band bottom. (−2/−3) isn't settled, and came out 6.18 eV above the valence-band top and 0.62 eV below the conduction-band bottom.", "Counting from the valence-band top, the study from r²SCAN's energies, in HSE06's gap of 5.5 eV, has (+1/0) at 4.11 eV; (0/−2) at 4.80 eV; (−2/−3) at 5.05 eV. That puts (+1/0) 1.40 eV, (0/−2) 0.71 eV and (−2/−3) 0.46 eV below HSE06's conduction-band bottom. Not all of that study's levels are settled.", "At a charge of +1, it has 6 O at 1.93 to 2.14 Å, where Hf had 6 O at 2.03 to 2.17 Å. At a charge of 0, with one unpaired electron and 91% of the atoms' spin on one Nb, it has 6 O at 2.00 to 2.16 Å, where Hf had 6 O at 2.03 to 2.17 Å. At a charge of −1, with two unpaired electrons and 89% of the atoms' spin on one Nb, it has 6 O at 2.10 to 2.19 Å, where Hf had 6 O at 2.03 to 2.17 Å. At a charge of −2, with one unpaired electron and 87% of the atoms' spin on one Nb, it has 6 O at 1.91 to 2.24 Å, where Hf had 6 O at 2.03 to 2.17 Å. At a charge of −3, it has 6 O at 1.88 to 2.24 Å, where Hf had 6 O at 2.03 to 2.17 Å.", "At a charge of −3, DD-RSH-CAM leaves a force of 1.2 eV/Å, net of any in the perfect cell, on an atom, so that state might gain up to some tenths of an eV by relaxing."]}, "run_times": {"this_property": ["Our DFT code, r²SCAN DFPT permittivity and Born charges with their ground state (12 atoms, 72 k-points, further k-points of its own for the field's response): 1.8 min on 4 vCPUs (AMD EPYC 7R43).", "Our DFT code, RPA@r²SCAN dielectric matrix at one q-point with its ground state (12 atoms, 4 k-points, 1,310 empty bands, 150 eV screening cutoff): 55 s on 16 vCPUs (Intel Xeon).", "Our DFT code, DD-RSH-CAM single point (12 atoms, 36 k-points): 53 s on 16 vCPUs (AMD EPYC).", "Our DFT code, DD-RSH-CAM's screened stand-in single point with band energies (12 atoms, 36 k-points, bands at 2 k-points): 73 s on 16 vCPUs (AMD EPYC).", "Our DFT code, r²SCAN single point (12 atoms, 72 k-points): 16 s on 4 vCPUs (Intel Xeon Platinum 8488C).", "Our DFT code, HSE06 single point with band energies (12 atoms, 36 k-points, bands at 2 k-points): 48 s on 16 vCPUs (AMD EPYC).", "Our DFT code, r²SCAN single point with band energies (12 atoms, 128 k-points, bands at 4 k-points): 18 s on 4 vCPUs (Intel Xeon 6975P-C).", "Our DFT code, r²SCAN DFPT Γ-point phonons, permittivity and Born charges with their ground state (12 atoms, 72 k-points, further k-points of its own for the field's response): 28 s on 16 vCPUs (AMD EPYC).", "pydefect, finite-size charge corrections, 28 runs: 2 s each on 4 vCPUs, summing to 56 s.", "Its runs, timed or not, include those on the perfect crystal, and the semilocal search for the defect's structures."]}}